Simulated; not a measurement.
{"formula": "Sc2CoPt", "space_group": "Fm-3m", "property": "orbital make-up of the electronic states", "method": {"name": "r²SCAN, with Löwdin's projections of the states", "program": "our DFT code", "known_error": "In our tests on 61 crystals, our DFT code and VASP agreed within 0.05 eV on a centre and 1 point on a share nine times in ten, but another choice of orbitals often changes a share by 10 to 60% of itself, and typically moves a centre by 0.1 eV, or by 0.3 for an early metal's d and 0.7 for a metal's p."}, "notes": ["Our DFT code projects the states on free atoms' orbitals, made orthogonal by Löwdin's method, and our own script averages over energy, so counts and shares are approximate.", "A shell's centre is the mean energy of the middle 80% of its filled states, over all its element's atoms, and its marks are the means around their 10% and 90% points. Its count includes its share of the bonds, so a formally empty shell has one too.", "Energies are from the Fermi level, and states are counted down to −12 eV, or −17 for Sc 3d. A shell may have gaps between its marks, so its centre is a mean and needn't be a level. Weight in a distant band can pull a mark far out, and the centre too.", "Densities of states are of both spins, and are converged to about 5%, except beside narrow peaks and in dips. Those at the Fermi level are averaged over about 0.1 eV, so beside a steep edge they take in its tail.", "The rest of the states lies in shells that aren't named, such as most elements' outer s, or in no orbital, as between the atoms. Most metals' empty p shells aren't projected on, so their neighbours' counts and shares take in part of that weight.", "The d shell of Sc is wide enough to take in part of the neighbours' states, so its weight in the filled states and at the Fermi level can be too high.", "These states are calculated without spin–orbit coupling, which would split Pt 5d.", "The remaining notes are on the crystal's structure and ground state.", "r²SCAN can give a metal moments that are too large, or that the real one lacks, and can choose the wrong order."], "structure": {"cell": {"a": 6.456}, "sites": [["Sc", "8c", 0.25, 0.25, 0.25], ["Co", "4a", 0, 0, 0], ["Pt", "4b", 0.5, 0.5, 0.5]], "relaxed_in": "r²SCAN", "starting_structure": "a calculated one from the Materials Project"}, "values": {"filled_shells": {"Sc 3d": {"electrons_per_atom": 1.9, "centre_eV": -2.43, "lower_mark_eV": -4.7, "upper_mark_eV": -0.5}, "Co 3d": {"electrons_per_atom": 7.8, "centre_eV": -2.09, "lower_mark_eV": -3.5, "upper_mark_eV": -1.2}, "Pt 5d": {"electrons_per_atom": 8.9, "centre_eV": -4.12, "lower_mark_eV": -4.7, "upper_mark_eV": -3.0}}, "states_at_the_fermi_level_per_eV_per_atom": 0.31, "mean_states_per_eV_per_atom_in_ranges_from_the_fermi_level": {"−1.5 to 0 eV": 0.81, "−0.3 to 0 eV": 0.35, "0 to 0.3 eV": 0.3, "0 to 1.5 eV": 0.74}, "shares_at_the_fermi_level_percent": {"Sc 3d": 50, "Co 3d": 8, "Pt 5d": 6, "the rest": 36}, "states_at_the_fermi_level_per_eV_per_atom_of_its_element": {"Sc 3d": 0.31, "Co 3d": 0.097, "Pt 5d": 0.073}}, "ground_state": {"method": "r²SCAN", "program": "our DFT code", "energy_above_hull_meV_per_atom": 0, "magnetic_order": "ferromagnetic"}, "notes_on_the_results": {"notes": ["Within 1.5 eV of the Fermi level the density of states, per eV and atom and averaged over about 0.1 eV, is highest (2.32) at the lower end of that range. Within 1.5 eV of the Fermi level it is lowest (0.29) at +0.10 eV."]}, "run_times": {"this_property": ["Our DFT code, r²SCAN single point with density of states (4 atoms, 10×10×10 k-mesh, 18×18×18 k-mesh for the density of states, spin-polarised): 34 s on 4 vCPUs (Intel Xeon)."]}}